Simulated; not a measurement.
{"formula": "Ca3Al2N4", "space_group": "P2_1/c", "property": "elastic stiffness", "method": {"name": "r²SCAN, from the stresses under strains of about 1% with the atoms relaxed, at 0 K", "program": "dft", "known_error": "In our tests of r²SCAN on semiconductors and insulators without moments, the bulk modulus was typically 6% from the measured one (167 crystals), and the shear modulus 4%, mostly too high (57)."}, "notes": ["The constants are the independent ones, in Voigt's notation, with x along a and y in the plane of a and b.", "The first three moduli are a polycrystal's, as Hill's means of Reuss's and Voigt's bounds, and they give the sound speeds and the Debye temperature. The hydrostatic bulk modulus is a single crystal's, in the limit of zero pressure. The minimum conductivity is Cahill's estimate of what vibrations alone would carry in the same solid fully disordered, at high temperature, and isn't the crystal's.", "An elastically stable crystal can still have unstable vibrations.", "The remaining notes are on the crystal's structure and ground state.", "The gap in r²SCAN is typically 20 to 30% too narrow, by our tests."], "values": {"bulk_modulus_GPa": 113, "shear_modulus_GPa": 75.2, "young_modulus_GPa": 185, "poisson_ratio": 0.23, "elastically_stable": true, "elastic_constants_GPa": {"C11": 191, "C12": 65.0, "C13": 80.8, "C22": 184, "C23": 58.2, "C33": 243, "C44": 79.7, "C55": 87.1, "C66": 81.3, "C15": 7.9, "C25": -18.1, "C35": 3.1, "C46": -17.8}, "density_g_per_cm3": 3.13, "hydrostatic_bulk_modulus_GPa": 112, "bulk_modulus_bounds_GPa": [112, 114], "shear_modulus_bounds_GPa": [73.2, 77.3], "universal_anisotropy_index": 0.3, "bulk_over_shear_modulus": 1.5, "young_moduli_along_x_y_z_GPa": [150, 153, 203], "linear_compressibilities_along_x_y_z_per_TPa": [3.03, 3.69, 2.22], "longitudinal_sound_speed_km_per_s": 8.25, "transverse_sound_speed_km_per_s": 4.9, "mean_sound_speed_km_per_s": 5.43, "debye_temperature_K": 677, "minimum_lattice_thermal_conductivity_W_per_m_K": 1.8}, "measured": ["Measured on Ca3Al2N4 (monoclinic, first polymorph): density 3.097 g/cm³ (single crystal, calculated from X-ray cell).", "Measured on Ca3Al2N4 (monoclinic, second polymorph): density 3.166 g/cm³ (single crystal, calculated from X-ray cell)."], "structure": {"cell": {"a": 9.542, "b": 5.779, "c": 9.525, "beta": 111.7}, "sites": [["Ca", "4e", 0.0345, 0.1532, 0.1709], ["Ca", "4e", 0.3173, 0.6199, 0.8994], ["Ca", "4e", 0.4493, 0.0954, 0.8154], ["Al", "4e", 0.1192, 0.6107, 0.1086], ["Al", "4e", 0.2414, 0.1428, 0.9886], ["N", "4e", 0.1011, 0.1017, 0.4482], ["N", "4e", 0.1994, 0.011, 0.7981], ["N", "4e", 0.2032, 0.5983, 0.6056], ["N", "4e", 0.4384, 0.2383, 0.5632]], "relaxed_in": "r²SCAN", "starting_structure": "a measured one from the Crystallography Open Database"}, "ground_state": {"method": "r²SCAN", "program": "dft", "energy_above_hull_meV_per_atom": 0, "magnetic_order": "none"}, "run_times": {"this_property": ["r²SCAN relaxation in a fixed cell for the elastic constants, 9 runs (36 atoms, 45 k-points): from 15 s (2 steps) to 40 s (4 steps) on 16 vCPUs (AMD EPYC), summing to 4.3 min."]}}